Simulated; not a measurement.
{"formula": "Cs2LiAl3F12", "space_group": "R-3m", "property": "doping limits", "method": {"name": "r²SCAN supercells of the charged native defects, at one k-point, corrected for their size, and set against HSE06's band edges", "program": "VASP 6.6.1, with our DFT code for the band edges and the permittivity, and pydefect 0.10.1 for the correction", "known_error": "Where two crystals' limits differed by 0.75 eV or more, the one with the lower value had reached the higher measured carrier density in 26 of 26 p-type pairs, mostly against three oxides, and 36 of 47 n-type ones, and in wide gaps the limits can be too hopeful by 0.7 eV or more."}, "notes": ["The limits are from vacancies of Cs, Li, Al and F; interstitial Cs, Li, Al and F; the antisites F on Cs, F on Li, F on Al, Cs on F, Li on F, Al on F, Al on Cs, Al on Li and Li on Al. Net charges are in brackets, with any spin. With its electrons paired, each is taken at its usual charges, or, if it has none, at growing charges of both signs, up to one that is too great for it, and beyond 4 only as far as its ions' full charges lead. Unpaired electrons are tried where one of those states has a level for them. A listed state needn't be the defect's stable one anywhere in the gap, and at a high charge may include carriers that the host traps beside it. The supercell has 72 atoms, and its images lie 9.9 Å apart. There, at one mean-value k-point, away from Γ, VASP relaxed 113 defect structures with PBEsol, and then, with r²SCAN, each defect's best at each charge that it held. A relaxation stops, often at its first step in the second functional, once it is predicted to gain under 4 meV more in the first or 8 meV in the second, and that gain is counted. One that runs out of steps may have up to 50 meV left. The size correction (after Kumagai and Oba) uses a static permittivity of 5.5 to 8.2 by axis.", "A limit is the Fermi level at which the first of these native defects costs nothing, and says nothing of whether a dopant dissolves or is shallow. The growth may be as rich in F as the element is at 0 K, and isn't limited by the hot gas.", "The remaining notes are on the crystal's structure and ground state.", "The gap of a halide in r²SCAN is typically 25 to 35% too narrow, by our tests."], "caution": "Some of these results are doubtful; see the notes after them.", "structure": {"cell": {"a": 6.974, "c": 17.488}, "sites": [["Cs", "6c", 0, 0, 0.373], ["Li", "3a", 0, 0, 0], ["Al", "9d", 0.5, 0, 0.5], ["F", "18h", 0.1255, 0.8745, 0.1821], ["F", "18h", 0.1385, 0.8615, 0.9317]], "relaxed_in": "r²SCAN", "starting_structure": "a measured one from the Crystallography Open Database"}, "values": {"host_band_gap_eV": 9.62, "p_type_limit_above_valence_band_eV": 0.94, "n_type_limit_below_conduction_band_eV": null, "growth_for_these_limits": "the best for each doping", "are_only_lower_bounds": true}, "ground_state": {"method": "r²SCAN", "program": "our DFT code", "energy_above_hull_meV_per_atom": 0, "magnetic_order": "none"}, "notes_on_the_results": {"notes": ["Aligned by the mean electrostatic potential, HSE06's valence-band top lies 1.13 eV below r²SCAN's, and its conduction-band bottom 0.17 eV above r²SCAN's, whose gap is 8.31 eV with the supercell's settings. The chemical potentials are bounded by the crystal's competing phases, calculated in our DFT code with r²SCAN at 0 K. Any lower form of its own formula is ignored.", "p-type limit: 0.94 eV, counted from the valence-band top into the gap. With the Fermi level there, Al on Li (2+) costs nothing. This is in the growth that favours p-type doping most, with chemical potentials, counted from the elements at 0 K, of −6.32 eV for Cs, −6.34 eV for Li, −15.74 eV for Al and 0.00 eV for F, in equilibrium with F₂, solid CsF₃ from our own calculations and solid LiF from the Materials Project. The limit depends on how stable solid CsF₃ really is, for which only a predicted structure was used.", "In that growth, with the Fermi level at the valence-band top, the formation energies, in the order in which the donors would pin it, are −1.87 eV for Al on Li (2+), −0.53 eV for interstitial Li (+), −0.42 eV for the F vacancy (+), −0.65 eV for Li on F (2+), −0.23 eV for interstitial Al (3+), 1.94 eV for Al on F (4+), 0.61 eV for interstitial F (+), 1.28 eV for Cs on F (2+), 1.39 eV for F on Li (2+), 0.84 eV for F on Li (+, spin 3/2), 3.19 eV for Al on Cs (2+), 1.77 eV for F on Al (+, spin 1/2), 2.14 eV for interstitial Cs (+), 6.69 eV for Al on F (3+, spin 1/2), 7.53 eV for interstitial Al (2+, spin 1/2), 11.59 eV for Al on F (2+), 6.38 eV for Li on F (+, spin 1/2), 7.17 eV for Al on Li (+, spin 1/2), 7.76 eV for Al on Cs (+, spin 1/2), 8.79 eV for Cs on F (+, spin 1/2) and 18.74 eV for Al on F (+, spin 1/2). Where a defect costs more at a greater charge, by these energies it never takes that charge with the Fermi level in the gap. For a lower form of interstitial F (+), a lower form of Al on F (4+) and a lower form of Al on Cs (2+) there is only a rough estimate from PBEsol, by which each would pin the Fermi level later. Al on Li (2+) has 6 F at 1.84 Å, where Li had 6 F at 2.06 Å.", "n-type limit: not settled, since a calculation gave no energy for the F vacancy (−), which might pin first. The structures that did settle put it at 1.50 eV or more, counted from the conduction-band bottom into the gap. With the Fermi level at that value, the Cs vacancy (−) costs nothing. This is with chemical potentials, counted from the elements at 0 K, of −0.86 eV for Cs, −1.24 eV for Li, 0.00 eV for Al and −5.27 eV for F, in equilibrium with elemental Al, solid Cs₂AlF₅ and solid Cs₂LiAlF₆ from the Materials Project.", "In that growth, with the Fermi level at the conduction-band bottom, the formation energies, in the order in which the acceptors would pin it, are −1.50 eV for the Cs vacancy (−), −2.38 eV for Li on Al (2−), −0.77 eV for the Li vacancy (−), −1.23 eV for the Al vacancy (3−), −0.39 eV for F on Cs (2−), −0.35 eV for F on Li (2−), 0.05 eV for interstitial F (−), 3.57 eV for Li on F (2−), 4.15 eV for Al on F (2−), 2.88 eV for Li on F (−, spin 1/2), 4.12 eV for Li on Al (−, spin 1/2), 4.26 eV for F on Cs (−, spin 1/2), 4.87 eV for Al on F (−, spin 1/2), 9.90 eV for F on Al (2−), 7.05 eV for F on Li (−, spin 1/2) and 16.35 eV for F on Al (−, spin 1/2). Where a defect costs more at a greater charge, by these energies it never takes that charge with the Fermi level in the gap. For the Al vacancy (2−), a lower form of F on Li (2−), a lower form of F on Al (2−), F on Al (4−), F on Al (3−), Cs on F (2−), Cs on F (4−), Li on F (4−), a lower form of Al on F (2−), Al on F (4−) and Al on F (3−) there is only a rough estimate from PBEsol, by which each would pin the Fermi level later. Around the Cs vacancy (−), its 18 nearest F (at first 3.02 to 3.67 Å away) move about 0.05 Å outwards.", "HSE06 often falls short in a gap this wide. DD-RSH-CAM, a hybrid whose exact exchange follows the crystal's screening in r²SCAN, puts the band edges 14.0 eV apart, by our DFT code and without spin–orbit coupling. With its edges in place of HSE06's, the same defects would give a p-type limit of 4.24 eV. That can't be trusted across so large a difference, but the limits from HSE06 are probably too hopeful.", "Interstitial Cs (2+), F on Cs (2+), F on Cs (+), F on Li (4+), F on Li (3+), F on Al (2+), Cs on F (4+), Cs on F (3+), Li on F (4+) and Li on F (3+) are left out, since each doesn't hold that charge here, and takes electrons from the valence band or from distant atoms. F on Cs (4−), F on Cs (3−) and F on Li (4−) are left out, since each doesn't hold that charge here, and gives electrons to the conduction band or to distant atoms. Whether a defect holds a charge was tested only in PBEsol or r²SCAN, so a state that is left out might be held with the Fermi level between r²SCAN's band edge and HSE06's. The p-type limit lies beyond r²SCAN's own band edge, so such a state could pin the Fermi level sooner. A hole or an electron in a wide orbital that is made of a band's own states is taken to move with that band's edge from r²SCAN to HSE06. The formation energies above include that change, which is 1.13 eV for F on Al (+, spin 1/2) and 0.17 eV for Al on Li (+, spin 1/2).", "A self-trapped hole in the perfect crystal, which isn't counted here, costs nothing with the Fermi level 1.86 eV above the valence-band top, so by this method it pins the Fermi level there first."]}, "run_times": {"this_property": ["Our DFT code, r²SCAN single point (18 atoms, 50 k-points): 7 s on 4 vCPUs (AMD EPYC).", "Our DFT code, HSE06 single point with band energies (18 atoms, 3×3×3 k-mesh, bands at 1 k-point): 25 s on 16 vCPUs (AMD EPYC).", "Our DFT code, r²SCAN single point with band energies (18 atoms, 108 k-points, bands at 4 k-points): 10 s on 4 vCPUs (AMD EPYC).", "Our DFT code, r²SCAN DFPT Γ-point phonons, permittivity and Born charges with their ground state (18 atoms, 50 k-points, further k-points of its own for the field's response): 27 s on 16 vCPUs (AMD EPYC).", "pydefect, finite-size charge corrections, 149 runs: 2 to 6 s each on 4 vCPUs, summing to 5.7 min.", "Our DFT code, r²SCAN DFPT permittivity and Born charges with their ground state (18 atoms, 50 k-points, further k-points of its own for the field's response): 17 s on 4 vCPUs (Intel Xeon 6975P-C).", "Our DFT code, RPA@r²SCAN dielectric matrix at one q-point with its ground state (18 atoms, 4 k-points, 1,024 empty bands, 150 eV screening cutoff): 16 s on 16 vCPUs (Intel Xeon).", "Our DFT code, DD-RSH-CAM single point (18 atoms, 3×3×3 k-mesh): 23 s on 16 vCPUs (AMD EPYC).", "Our DFT code, DD-RSH-CAM's screened stand-in single point with band energies (18 atoms, 3×3×3 k-mesh, bands at 1 k-point): 29 s on 16 vCPUs (Intel Xeon).", "Its runs, timed or not, include those on the perfect crystal, and any on an element, but not those behind its hull of competing phases."]}}